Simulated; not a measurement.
{"formula": "Nb3Br7Cl", "space_group": "P3m1", "property": "relaxed structure and formation energy", "method": {"name": "r²SCAN+rVV10", "program": "dft", "known_error": "On layered crystals in our tests, it missed measured formation enthalpies by 0.08 eV per atom and volumes by 1.9% on average. Its competing phases and elements may have used any of our builds. Put on one zero, their energies agreed within 0.13 meV per atom in nine of ten, but about one magnetic run in fifty ended in another state."}, "notes": ["A learned potential took the relaxation's first steps, and DFT finished it. No distortion of lower symmetry was looked for, except any that an order of spins or orbitals brings, so the crystal may be unstable against one.", "The hull is built from a list of measured and predicted phases of these elements, in the same method. Most of those were relaxed by a learned potential and then loosely by DFT, which in a few left the potential's cell as it was.", "In our tests the cohesive energies of 22 transition metals missed by 0.4 eV per atom on average, and a compound carries its elements' errors in proportion.", "A label such as Br1 counts that element's sites, in the structure's order.", "The formation energy is relative to bcc Nb, solid Br₂ and Cl₂ molecules.", "Our list of phases has no other structure of this formula, so none was compared.", "Its gap is called direct or indirect in the zone of the magnetic cell, which is twice as large as the crystal's primitive cell and folds its bands.", "r²SCAN+rVV10 can choose the wrong magnetic order, or give one to a crystal that really has none."], "caution": "Some of these results are doubtful; see the notes after them.", "structure": {"cell": {"a": 7.052, "c": 6.479}, "sites": [["Nb", "3d", 0.199, 0.801, 0], ["Br", "1a", 0, 0, 0.2167], ["Br", "3d", 0.5007, 0.4993, 0.2709], ["Br", "3d", 0.8309, 0.1691, 0.7745], ["Cl", "1b", "1/3", "2/3", 0.721]], "relaxed_in": "r²SCAN+rVV10", "before_relaxation": {"source": "a calculated one from the Alexandria database", "space_group": "P3m1", "cell": {"a": 7.139, "c": 7.222}, "sites": [["Nb", "3d", 0.1987, 0.8013, 0], ["Br", "1a", 0, 0, 0.1934], ["Br", "3d", 0.4986, 0.5014, 0.246], ["Br", "3d", 0.8313, 0.1687, 0.798], ["Cl", "1b", "1/3", "2/3", 0.7481]]}}, "values": {"formation_energy_eV_per_atom": -1.184, "energy_above_hull_meV_per_atom": 5, "cohesive_energy_eV_per_atom": 4.09, "band_gap_eV": 0.59, "gap_is_direct": false, "least_direct_gap_eV": 0.67, "density_g_per_cm3": 5.2, "volume_Å3_per_atom": 25.37, "magnetic_order": "antiferromagnetic", "kind_of_order_is_decided_in_this_method": true, "net_moment_μB_per_formula_unit": 0.0, "dimensions_of_bonding": 2, "is_polar": true, "nearest_neighbours_Å": {"Nb–Cl": 2.44, "Nb–Br": 2.57}, "neighbours": {"Nb": "1 Cl at 2.44 Å, 5 Br (2 at 2.57, 2 at 2.70 and 1 at 2.81 Å) and 2 Nb at 2.84 Å [NbClBr₅ octahedron, angles 80 to 110°]", "Br1": "3 Nb at 2.81 Å", "Br2": "2 Nb at 2.57 Å (67° apart)", "Br3": "2 Nb at 2.70 Å (103° apart)", "Cl": "3 Nb at 2.44 Å"}, "lowest_mixture_of_other_formulas": [{"formula": "Nb3Br8", "space_group": "R-3m", "share_of_atoms": 0.875, "formation_energy_eV_per_atom": -1.123, "structure_is_from": "the Materials Project"}, {"formula": "Nb3Cl8", "space_group": "P-3m1", "share_of_atoms": 0.125, "formation_energy_eV_per_atom": -1.655, "structure_is_from": "the Materials Project"}], "energy_above_that_mixture_meV_per_atom": 5}, "notes_on_the_results": {"notes": ["Through its 5 Br and 1 Cl, Nb shares edges with 4 Nb.", "The strongest bonds, judged by their lengths, form layers, and the shortest contact between those is Br–Cl at 3.56 Å.", "Where a spin is spread over several atoms, as here, the gap in r²SCAN+rVV10 was typically about half of HSE06's in our tests."]}, "run_times": {"relaxation_and_ground_state": ["The learned potential PET-MAD, first guess at the structure, which DFT may not use (11 atoms): 16 s on 4 vCPUs (AMD EPYC).", "r²SCAN+rVV10 single point, 6 runs: from 7 s (11 atoms, 4×4×4 k-mesh, spin-polarised, light settings) to 36 s (11 atoms, 48 k-points, spin-polarised, light settings) on 4 vCPUs, summing to 2.3 min.", "r²SCAN+rVV10 single point, 11 runs (spin-polarised): from 9 s (11 atoms, 6×6×6 k-mesh) to 20 s (22 atoms, 24 k-points, light settings) on 16 vCPUs, summing to 2.6 min.", "r²SCAN+rVV10 relaxation, 3 runs (spin-polarised): from 9 s (11 atoms, 162 k-points, 2 steps) to 14 s (22 atoms, 81 k-points, 2 steps) on 16 vCPUs, summing to 36 s.", "r²SCAN+rVV10 single point with band energies, 2 runs (22 atoms, 81 k-points, spin-polarised): 41 s (bands at 38 k-points) and 54 s (bands at 53 k-points) on 16 vCPUs (Intel Xeon).", "Together these used 87 vCPU-minutes."]}}